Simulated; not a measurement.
{"formula": "Na2Cr(AsO4)(CO3)", "space_group": "P2_1/m", "property": "orbital make-up of the electronic states", "method": {"name": "r²SCAN+U (U = 1 eV on Cr), with Löwdin's projections of the states", "program": "our DFT code", "known_error": "In our tests on eleven compounds of Cr to Ni, VASP's U, which acts on other orbitals than our DFT code's, gave the d states 1 to 9 points more of the valence edge, in one made the lowest empty state another band's, and moved the d states' centre up by up to 0.4 eV and the anion's p down by up to 0.6 in the five where those were compared, while another choice of orbitals often changes a share by 10 to 60% of itself."}, "notes": ["Our DFT code projects the states on free atoms' orbitals, made orthogonal by Löwdin's method, and our own script averages over energy, so counts and shares are approximate.", "A shell's centre is the mean energy of the middle 80% of its filled states, over all its element's atoms, and its marks are the means around their 10% and 90% points. Its count includes its share of the bonds, so a formally empty shell has one too.", "What a shell has below the lowest energy that is counted, as in the 2s bands of N, O and F, is left out, so its count can be short.", "Energies are from the valence-band top, and states are counted down to −12 eV, or −17 for As 4s. A shell may have gaps between its marks, so its centre is a mean and needn't be a level. Weight in a distant band can pull a mark far out, and the centre too.", "The U lowers the filled states of the shell that it acts on and raises the empty ones, so these figures depend on its size.", "The shares of the highest filled and the lowest empty state are means over any states that are degenerate with them. Those within 0.3 eV can differ, since a flatter band nearby can outweigh that state.", "The rest of the states lies in shells that aren't named, such as most elements' outer s, or in no orbital, as between the atoms. Most metals' empty p shells aren't projected on, so their neighbours' counts and shares take in part of that weight.", "The remaining notes are on the crystal's structure and ground state.", "In our tests on oxides, the gap in r²SCAN with a U missed measured ones by 0.5 eV on average, and was about as often too wide as too narrow.", "r²SCAN+U can choose the wrong magnetic order, or give one to a crystal that really has none."], "structure": {"cell": {"a": 5.241, "b": 6.624, "c": 8.957, "beta": 91.69}, "sites": [["Na", "4f", 0.2326, 0.0037, 0.2763], ["Cr", "2e", 0.2112, 0.25, 0.8439], ["C", "2e", 0.2857, 0.25, 0.5786], ["As", "2e", 0.7125, 0.25, 0.0761], ["O", "2e", 0.0597, 0.25, 0.6362], ["O", "2e", 0.3242, 0.25, 0.4427], ["O", "2e", 0.3895, 0.25, 0.0462], ["O", "2e", 0.469, 0.25, 0.6816], ["O", "2e", 0.8528, 0.25, 0.9091], ["O", "4f", 0.1984, 0.5481, 0.8218]], "relaxed_in": "r²SCAN+U (U = 1 eV on Cr)", "starting_structure": "a calculated one from the Materials Project"}, "values": {"filled_shells": {"Cr 3d": {"electrons_per_atom": 4.1, "centre_eV": -1.81, "lower_mark_eV": -5.5, "upper_mark_eV": -0.1}, "C 2p": {"electrons_per_atom": 1.4, "centre_eV": -6.12, "lower_mark_eV": -6.7, "upper_mark_eV": -4.7}, "As 4s": {"electrons_per_atom": 0.5, "centre_eV": -9.01, "lower_mark_eV": -9.3, "upper_mark_eV": -7.5}, "As 4p": {"electrons_per_atom": 1.2, "centre_eV": -5.27, "lower_mark_eV": -6.1, "upper_mark_eV": -2.9}, "O 2p": {"electrons_per_atom": 4.9, "centre_eV": -3.12, "lower_mark_eV": -6.8, "upper_mark_eV": -1.1}}, "shares_within_0.3_eV_of_the_valence_band_top_percent": {"Cr 3d": 58, "O 2p": 37, "As 4p": 1, "the rest": 3}, "shares_within_0.3_eV_of_the_conduction_band_bottom_percent": {"Cr 3d": 64, "O 2p": 20, "As 4s": 3, "As 4p": 2, "the rest": 11}, "shares_of_the_highest_filled_state_percent": {"Cr 3d": 56, "O 2p": 40, "the rest": 3}, "shares_of_the_lowest_empty_state_percent": {"Cr 3d": 64, "O 2p": 14, "As 4s": 6, "As 4p": 2, "the rest": 14}}, "ground_state": {"method": "r²SCAN+U", "program": "our DFT code", "energy_above_hull_meV_per_atom": 16, "magnetic_order": "antiferromagnetic"}, "run_times": {"this_property": ["Our DFT code, r²SCAN+U single point with density of states (48 atoms, 3×3×3 k-mesh, 7×7×7 k-mesh for the density of states, spin-polarised): 6.8 min on 16 vCPUs (Intel Xeon)."]}}